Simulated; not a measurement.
{"formula": "La2HfO5", "space_group": "C2/c", "property": "band gap under pressure", "method": {"name": "r²SCAN, from cells of slightly less and more volume with the shape and atoms relaxed, at 0 K", "program": "dft", "known_error": "In our tests of r²SCAN on nine mostly stiff crystals without moments, the gap's dE/d ln V was on average 1.0 eV from the measured one and its dE/dP 7 meV per GPa, though a soft crystal's error per GPa can be many times that."}, "notes": ["The slopes leave out spin–orbit coupling, which can change them.", "The remaining notes are on the crystal's structure and ground state.", "The gap in r²SCAN is typically 20 to 30% too narrow, by our tests."], "caution": "The crystal's structure or ground state is in some doubt; see the notes after the results.", "structure": {"cell": {"a": 11.718, "b": 5.624, "c": 7.889, "beta": 110.5}, "sites": [["La", "8f", 0.1712, 0.4739, 0.3325], ["Hf", "4a", 0, 0, 0], ["O", "4e", 0, 0.1319, 0.25], ["O", "8f", 0.1367, 0.2475, 0.0347], ["O", "8f", 0.1473, 0.2409, 0.6031]], "relaxed_in": "r²SCAN", "starting_structure": "a calculated one from the Alexandria database"}, "values": {"gap_slope_with_pressure_meV_per_GPa": 9.3, "gap_slope_with_log_volume_eV": -1.35, "least_direct_gap_slope_with_log_volume_eV": -1.05, "hydrostatic_bulk_modulus_GPa": 145}, "ground_state": {"method": "r²SCAN", "program": "dft", "energy_above_hull_meV_per_atom": 49, "band_gap_eV": 3.8, "band_gap_with_spin_orbit_eV": 3.8, "magnetic_order": "none"}, "notes_on_the_results": {"notes": ["With 2% less and more volume (steps of 0.02 in ln V), and the shape and atoms relaxed, the pressure changes by +3.03 and −2.78 GPa, which is a bulk modulus of 145 GPa. Each 1% of volume changes a by 0.40%, b by 0.31% and c by 0.26%, and the angles too.", "The r²SCAN gap changes by +27 meV when squeezed and by −27 meV when stretched, so dE/d ln V is −1.35 eV and dE/dP is 9.3 meV per GPa.", "The least direct gap changes by +21 meV when squeezed and by −21 meV when stretched, so its dE/d ln V is −1.05 eV and its dE/dP is 7.2 meV per GPa.", "The remaining notes are on the crystal's structure and ground state.", "Another structure of this formula, one from the Materials Project in space group Pnma, lies 22 meV per atom below the crystal."]}, "run_times": {"this_property": ["r²SCAN relaxation in a fixed cell, 7 runs (16 atoms, 200 k-points): from 18 s (2 steps) to 29 s (4 steps) on 16 vCPUs (AMD EPYC), summing to 2.8 min.", "r²SCAN single point with band energies (16 atoms, 45 k-points, bands at 37 k-points): 21 s on 4 vCPUs (AMD EPYC).", "r²SCAN single point with band energies, 2 runs (16 atoms, bands at 49 k-points): 8 s (36 k-points) and 9 s (45 k-points) on 16 vCPUs (AMD EPYC).", "Together these used 50 vCPU-minutes."]}}